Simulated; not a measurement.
{"material": "amorphous Ga₀.₆Al₀.₄O₁.₀₉N₀.₂₇ on Si", "family": "amorphous insulators on silicon, germanium and other cubic channels", "design": {"channel": "Si", "host": "Ga", "guest": "Al", "share": 0.4, "nitrogen": 0.2}, "what": "one cell of amorphous Ga₀.₆Al₀.₄O₁.₀₉N₀.₂₇", "formula": "Al22Ga33N15O60", "method": "Quenched from the melt with the learned potential PET-MAD, which also gave the vibrations, and relaxed with its cell in r²SCAN (our DFT code). The gap with vibrations is from one snapshot, so its difference from the gap at rest is noisy. A gap is at Γ. It passes over one filled level for every 20 anions, and up to as many empty ones that are spread over fewer than ten atoms. The optical permittivity is from r²SCAN in VASP.", "check_against_measurements": {"summary": "This method failed its check, against internal photoemission from one group on 12 channels and photoemission from seven groups on silicon. Between channels, a change in the insulator's conduction edge over the channel's valence edge was 0.68 eV off (root mean square), where 0.5 was allowed and predicting no change gives 0.70. A change of insulator was 0.69 eV off for electrons, against 0.64, and 0.87 for holes, against 0.92. Without silica, both were about twice as far off as predicting no change. Against internal photoemission, the conduction edges of insulators other than silica lay 0.5 eV too low on silicon, on average, and 0.5 eV too high on germanium. Barriers for holes were 0.7 eV too high on average, and Al₂O₃'s and HfO₂'s on silicon 0.9 to 2.3 eV too high. Nine of the alloy channels weren't compared, SiGe among them. The channel's gap, which the barrier for electrons subtracts, is unchecked, as are the density, the permittivity and the bonds.", "properties": {}}, "caveats": ["By our own rule, a cell is partly crystallised if its cations' strongest Bragg peak is over half a perfect crystal's. Glassy ones have 0.15 to 0.4 of it, and some lie between.", "The hybrid's gaps of these glasses can miss those of real films by about 2 eV either way. Silica's is 9.9 eV against a measured 8.9 (Afanas'ev and Stesmans, 2000)."], "quench_ps": 13.8, "partly_crystallised": false, "density_g_cm3": 3.992, "optical_permittivity_zz": 3.295, "gap_ev": {"r2scan": 2.157, "hse06": 3.089, "dielectric_dependent_pbe0": 4.29, "dielectric_dependent_pbe0_with_vibrations": 4.211}, "cations": {"Al": {"anions_around": 4.136, "median_bond_angstrom": 1.802}, "Ga": {"anions_around": 4.152, "median_bond_angstrom": 1.891}}, "largest_force_left_ev_angstrom": 0.024, "structure_from_learned_potential": {"lattice_angstrom": [[11.946, 0.0, 0.0], [0.0, 11.946, 0.0], [0.0, 0.0, 11.946]], "sites_fractional": [["O", 0.7395, 0.8376, 0.6694], ["O", 0.0297, 0.6611, 0.3895], ["Al", 0.7685, 0.1794, 0.5494], ["O", 0.513, 0.1295, 0.9658], ["O", 0.8881, 0.909, 0.0579], ["Ga", 0.5216, 0.6677, 0.6833], ["O", 0.5209, 0.3697, 0.2934], ["O", 0.5162, 0.7813, 0.7895], ["O", 0.6832, 0.6962, 0.9622], ["Al", 0.9301, 0.4731, 0.8832], ["O", 0.705, 0.7967, 0.4571], ["Ga", 0.8282, 0.4735, 0.1382], ["O", 0.5881, 0.5528, 0.1367], ["Al", 0.666, 0.4905, 0.6043], ["O", 0.3758, 0.2858, 0.1121], ["Al", 0.2456, 0.2353, 0.0518], ["O", 0.1309, 0.2297, 0.1638], ["Ga", 0.0387, 0.024, 0.762], ["Al", 0.1301, 0.0999, 0.2413], ["O", 0.7493, 0.4218, 0.2633], ["Al", 0.2121, 0.3477, 0.4427], ["Al", 0.7386, 0.6083, 0.8599], ["Al", 0.0297, 0.8559, 0.1114], ["Al", 0.9832, 0.6815, 0.2494], ["O", 0.6318, 0.3051, 0.0433], ["O", 0.103, 0.5599, 0.6], ["Ga", 0.1629, 0.4316, 0.6868], ["O", 0.0905, 0.9914, 0.1427], ["O", 0.6832, 0.7491, 0.2132], ["Ga", 0.2875, 0.1175, 0.4396], ["Al", 0.5049, 0.5095, 0.2529], ["O", 0.0427, 0.4748, 0.7808], ["O", 0.519, 0.6144, 0.3545], ["O", 0.7085, 0.5871, 0.4883], ["O", 0.3002, 0.7571, 0.8636], ["N", 0.8816, 0.9997, 0.7657], ["O", 0.15, 0.9136, 0.7506], ["N", 0.0387, 0.0913, 0.9093], ["Ga", 0.7558, 0.0987, 0.7948], ["Al", 0.1133, 0.5752, 0.0588], ["Ga", 0.5033, 0.2791, 0.5378], ["Ga", 0.3751, 0.0628, 0.9286], ["O", 0.1469, 0.795, 0.5383], ["Ga", 0.0048, 0.7633, 0.5054], ["Ga", 0.6115, 0.4549, 0.0119], ["Ga", 0.9996, 0.6127, 0.7143], ["Ga", 0.4101, 0.0508, 0.6533], ["N", 0.2975, 0.4979, 0.759], ["O", 0.393, 0.8023, 0.3967], ["O", 0.7812, 0.1317, 0.9491], ["N", 0.6385, 0.9601, 0.1069], ["O", 0.4202, 0.205, 0.4297], ["N", 0.2473, 0.5603, 0.9784], ["O", 0.7168, 0.201, 0.6918], ["Al", 0.5098, 0.2282, 0.0727], ["Ga", 0.6611, 0.6808, 0.365], ["O", 0.4217, 0.2054, 0.6546], ["O", 0.1087, 0.8737, 0.9749], ["O", 0.9986, 0.4984, 0.0104], ["O", 0.2677, 0.5965, 0.3926], ["Ga", 0.2406, 0.4874, 0.2757], ["N", 0.5299, 0.4193, 0.5903], ["Ga", 0.8481, 0.9413, 0.621], ["N", 0.9038, 0.317, 0.8541], ["Ga", 0.897, 0.0223, 0.9483], ["Ga", 0.0493, 0.3533, 0.1032], ["Ga", 0.3911, 0.4876, 0.6222], ["N", 0.9098, 0.2291, 0.5798], ["Ga", 0.7636, 0.8885, 0.165], ["Ga", 0.7549, 0.6982, 0.5946], ["N", 0.4095, 0.6422, 0.5874], ["Al", 0.3943, 0.6667, 0.4369], ["O", 0.4572, 0.93, 0.9439], ["O", 0.6639, 0.2476, 0.463], ["O", 0.0334, 0.0588, 0.3429], ["O", 0.3706, 0.536, 0.1967], ["O", 0.1695, 0.2133, 0.4768], ["O", 0.6477, 0.9918, 0.8359], ["N", 0.7632, 0.4717, 0.97], ["O", 0.2736, 0.1109, 0.2886], ["Ga", 0.5635, 0.0172, 0.2303], ["N", 0.141, 0.2644, 0.7199], ["Al", 0.5875, 0.0016, 0.9722], ["Ga", 0.855, 0.3129, 0.7006], ["Al", 0.7, 0.9421, 0.42], ["Ga", 0.6637, 0.33, 0.3351], ["O", 0.878, 0.5988, 0.2032], ["N", 0.5626, 0.9848, 0.3776], ["N", 0.2652, 0.089, 0.0243], ["O", 0.8943, 0.3271, 0.1069], ["O", 0.9245, 0.8938, 0.4872], ["Al", 0.1381, 0.0202, 0.0058], ["Ga", 0.4001, 0.2477, 0.2744], ["O", 0.3259, 0.0663, 0.7821], ["Al", 0.6146, 0.6942, 0.0889], ["O", 0.0733, 0.7051, 0.1258], ["O", 0.0763, 0.0441, 0.6118], ["Al", 0.2396, 0.6185, 0.8343], ["O", 0.1161, 0.4443, 0.3938], ["N", 0.3171, 0.9972, 0.5346], ["O", 0.7888, 0.4349, 0.6511], ["Al", 0.4352, 0.7922, 0.9124], ["Ga", 0.0585, 0.1966, 0.5843], ["O", 0.9137, 0.6998, 0.6134], ["Al", 0.9407, 0.9503, 0.3455], ["O", 0.1097, 0.6865, 0.8072], ["O", 0.7958, 0.9605, 0.3036], ["Ga", 0.609, 0.8898, 0.7288], ["O", 0.521, 0.9512, 0.619], ["O", 0.2962, 0.3525, 0.3236], ["Ga", 0.2937, 0.2225, 0.7523], ["O", 0.966, 0.832, 0.2526], ["Ga", 0.0523, 0.2514, 0.861], ["Ga", 0.3831, 0.5866, 0.0531], ["Ga", 0.3309, 0.4294, 0.8975], ["O", 0.5213, 0.1624, 0.2059], ["Al", 0.1325, 0.5744, 0.4575], ["O", 0.758, 0.0318, 0.5269], ["O", 0.1295, 0.4786, 0.1706], ["Ga", 0.1848, 0.9286, 0.5925], ["Al", 0.1616, 0.8153, 0.8532], ["O", 0.3382, 0.2783, 0.8906], ["O", 0.4677, 0.4854, 0.9589], ["O", 0.1389, 0.3166, 0.9754], ["Ga", 0.7975, 0.2964, 0.9792], ["O", 0.881, 0.6033, 0.8239], ["N", 0.6643, 0.6128, 0.7122], ["O", 0.4682, 0.717, 0.0372], ["O", 0.2715, 0.4011, 0.5646], ["Ga", 0.4463, 0.9232, 0.4589]]}, "structure_after_r2scan": {"lattice_angstrom": [[11.614, -0.126, 0.047], [-0.126, 12.443, 0.003], [0.047, 0.003, 11.7]], "sites_fractional": [["O", 0.7419, 0.8375, 0.672], ["O", 0.0283, 0.6617, 0.3904], ["Al", 0.7662, 0.1745, 0.5441], ["O", 0.5166, 0.1218, 0.9757], ["O", 0.8871, 0.9024, 0.0561], ["Ga", 0.5207, 0.667, 0.6867], ["O", 0.5126, 0.3736, 0.2986], ["O", 0.5158, 0.7815, 0.789], ["O", 0.6899, 0.7124, 0.962], ["Al", 0.914, 0.4713, 0.8827], ["O", 0.6952, 0.8018, 0.4587], ["Ga", 0.8277, 0.4762, 0.1298], ["O", 0.5914, 0.554, 0.1319], ["Al", 0.6707, 0.4974, 0.6037], ["O", 0.3864, 0.2721, 0.116], ["Al", 0.25, 0.2324, 0.0447], ["O", 0.1287, 0.2239, 0.1616], ["Ga", 0.0436, 0.0245, 0.7666], ["Al", 0.133, 0.0979, 0.2392], ["O", 0.7301, 0.4107, 0.24], ["Al", 0.1992, 0.3482, 0.4434], ["Al", 0.7414, 0.618, 0.8657], ["Al", 0.0302, 0.8521, 0.1104], ["Al", 0.9763, 0.682, 0.2497], ["O", 0.6384, 0.3066, 0.0184], ["O", 0.1074, 0.5639, 0.602], ["Ga", 0.1595, 0.4302, 0.6898], ["O", 0.0894, 0.9865, 0.1458], ["O", 0.6834, 0.7509, 0.2133], ["Ga", 0.2891, 0.1245, 0.4393], ["Al", 0.5136, 0.5076, 0.255], ["O", 0.0319, 0.4697, 0.7768], ["O", 0.5184, 0.6144, 0.3538], ["O", 0.7144, 0.5968, 0.4886], ["O", 0.3001, 0.754, 0.8671], ["N", 0.8808, 0.0009, 0.7679], ["O", 0.1485, 0.9115, 0.7496], ["N", 0.0367, 0.0923, 0.9134], ["Ga", 0.7549, 0.0985, 0.7907], ["Al", 0.1046, 0.5722, 0.0604], ["Ga", 0.5138, 0.2853, 0.5355], ["Ga", 0.3766, 0.0554, 0.9315], ["O", 0.156, 0.8077, 0.5299], ["Ga", 0.0119, 0.7645, 0.5058], ["Ga", 0.613, 0.4545, 0.004], ["Ga", 0.9995, 0.609, 0.7136], ["Ga", 0.4169, 0.0582, 0.65], ["N", 0.2954, 0.497, 0.7614], ["O", 0.4006, 0.7989, 0.403], ["O", 0.7792, 0.1234, 0.951], ["N", 0.6443, 0.967, 0.1107], ["O", 0.4215, 0.214, 0.4275], ["N", 0.2436, 0.5592, 0.9802], ["O", 0.7094, 0.1972, 0.6891], ["Al", 0.5247, 0.2265, 0.0724], ["Ga", 0.6603, 0.6862, 0.3673], ["O", 0.4283, 0.2077, 0.6531], ["O", 0.1102, 0.8751, 0.9731], ["O", 0.9886, 0.4945, 0.0124], ["O", 0.2631, 0.5948, 0.3906], ["Ga", 0.2398, 0.488, 0.2752], ["N", 0.5334, 0.4225, 0.5874], ["Ga", 0.8506, 0.9407, 0.6216], ["N", 0.8955, 0.3139, 0.8565], ["Ga", 0.8923, 0.0145, 0.9472], ["Ga", 0.05, 0.3482, 0.1092], ["Ga", 0.3916, 0.4861, 0.6204], ["N", 0.9081, 0.2304, 0.5793], ["Ga", 0.7616, 0.8846, 0.166], ["Ga", 0.7564, 0.7024, 0.5997], ["N", 0.4068, 0.6362, 0.5898], ["Al", 0.392, 0.6668, 0.4377], ["O", 0.4559, 0.927, 0.9475], ["O", 0.6648, 0.244, 0.455], ["O", 0.039, 0.0534, 0.3476], ["O", 0.3744, 0.5277, 0.1958], ["O", 0.1679, 0.215, 0.476], ["O", 0.6441, 0.9929, 0.8322], ["N", 0.7625, 0.4912, 0.9658], ["O", 0.2799, 0.1166, 0.2849], ["Ga", 0.5818, 0.0356, 0.2341], ["N", 0.1419, 0.2643, 0.7242], ["Al", 0.591, 0.9997, 0.9743], ["Ga", 0.8472, 0.3132, 0.6981], ["Al", 0.697, 0.9412, 0.4229], ["Ga", 0.6533, 0.3032, 0.3069], ["O", 0.8695, 0.595, 0.2102], ["N", 0.5612, 0.9939, 0.3791], ["N", 0.2642, 0.0902, 0.0259], ["O", 0.8911, 0.324, 0.1071], ["O", 0.9288, 0.8901, 0.49], ["Al", 0.1362, 0.0178, 0.0065], ["Ga", 0.3938, 0.2612, 0.2774], ["O", 0.3295, 0.0725, 0.7823], ["Al", 0.6184, 0.6906, 0.0888], ["O", 0.0679, 0.702, 0.1224], ["O", 0.0788, 0.0492, 0.6146], ["Al", 0.2409, 0.6185, 0.8342], ["O", 0.1023, 0.4424, 0.3993], ["N", 0.3187, 0.006, 0.5305], ["O", 0.7899, 0.4371, 0.6569], ["Al", 0.4367, 0.7925, 0.9171], ["Ga", 0.0584, 0.1962, 0.5904], ["O", 0.9178, 0.7014, 0.6145], ["Al", 0.9453, 0.9457, 0.3468], ["O", 0.11, 0.6848, 0.8059], ["O", 0.7978, 0.9574, 0.3051], ["Ga", 0.6073, 0.8893, 0.7276], ["O", 0.5196, 0.9524, 0.619], ["O", 0.2806, 0.3533, 0.319], ["Ga", 0.2986, 0.2236, 0.7557], ["O", 0.9661, 0.8279, 0.2547], ["Ga", 0.0472, 0.25, 0.864], ["Ga", 0.3849, 0.585, 0.0531], ["Ga", 0.3205, 0.4286, 0.9019], ["O", 0.5741, 0.1862, 0.2121], ["Al", 0.1234, 0.5691, 0.4558], ["O", 0.7609, 0.0302, 0.5284], ["O", 0.1234, 0.4758, 0.1721], ["Ga", 0.1845, 0.9365, 0.5894], ["Al", 0.1609, 0.8112, 0.8499], ["O", 0.3386, 0.2819, 0.8975], ["O", 0.4646, 0.4827, 0.9591], ["O", 0.1398, 0.3182, 0.9767], ["Ga", 0.7988, 0.2767, 0.9839], ["O", 0.8847, 0.6059, 0.8252], ["N", 0.6657, 0.6148, 0.7154], ["O", 0.4691, 0.7139, 0.0391], ["O", 0.2667, 0.4005, 0.5641], ["Ga", 0.4415, 0.9251, 0.4557]]}, "run_times": ["r²SCAN and HSE06 on the channel's crystal in our DFT code (8 atoms): 26 s on 16 vCPUs (Intel Xeon).", "melt, quench and vibrations of the glass with PET-MAD, 6 runs (130 atoms): 3,123 to 5,122 s each on 4 vCPUs (AMD EPYC).", "r²SCAN relaxation of the glass in our DFT code, 6 runs (130 atoms): 196 to 687 s each on 16 vCPUs (AMD EPYC).", "levels of the glass in our DFT code, once with HSE06 and twice with dielectric-dependent PBE0, 6 runs (130 atoms): 336 to 909 s each on 16 vCPUs (AMD EPYC, Intel Xeon).", "melt and quench of the insulator on the channel with PET-MAD, 10 runs (244 atoms): 573 to 1,745 s each on 16 vCPUs (AMD EPYC, Intel Xeon).", "r²SCAN relaxation of the stack in our DFT code, 10 runs (244 atoms): 119 to 172 s each on 16 vCPUs (AMD EPYC, Intel Xeon)."]}